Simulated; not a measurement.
{"formula": "BeH2", "space_group": "Ibam", "property": "Seebeck coefficient against doping and temperature", "of": {"carriers": "electrons"}, "method": {"name": "Boltzmann equation at a constant relaxation time, on HSE06's bands with spin–orbit coupling, as our own script fitted them to its levels and r²SCAN's", "program": "Our DFT code and BoltzTraP2 26.3.1", "known_error": "In our only tests with gaps over 1 eV in r²SCAN, on three oxides and TiCoSb, whose gaps reach 2.2 eV, it fell short of all 14 measured coefficients, typically by a third."}, "notes": ["BoltzTraP2 interpolated the bands from 300 k-points that symmetry leaves distinct, and misses further points near the edges by about 1 meV.", "Each mass is that of one parabolic band with as many electrons and the same conductivity or Seebeck coefficient.", "The values without an axis are for grains of all orientations side by side.", "While one sign of carrier conducts, the coefficient depends on how the relaxation time changes with energy, and not on its length. The second set of values has scattering in proportion to the density of states, which in doped crystals missed measurements by more, nearly always falling short, and sometimes had the wrong sign.", "Doping only moves the Fermi level in the static crystal's bands, which is crude at 10²¹ per cm³. Phonon drag and polarons are left out, and whether the crystal can be so doped or so heated isn't calculated.", "The remaining notes are on the crystal's structure and ground state.", "The gap in r²SCAN is typically 20 to 30% too narrow, by our tests."], "caution": "The crystal's structure or ground state is in some doubt; see the notes after the results.", "values": {"net_doping_per_cm3": [1e+18, 1e+19, 1e+20, 1e+21], "seebeck_coefficient_microvolt_per_K": {"300 K": [-462, -267, -102, -47], "600 K": [-556, -360, -177, -85], "900 K": [-625, -428, -241, -119]}, "seebeck_coefficient_with_scattering_by_density_of_states_microvolt_per_K": {"300 K": [-411, -220, -71, 7], "600 K": [-502, -306, -126, -2], "900 K": [-552, -355, -166, -21]}, "seebeck_coefficient_by_axis_microvolt_per_K": {"a": {"300 K": [-462, -268, -103, -35], "600 K": [-556, -359, -176, -69], "900 K": [-618, -421, -232, -99]}, "b": {"300 K": [-460, -266, -101, -77], "600 K": [-560, -363, -184, -123], "900 K": [-650, -454, -272, -159]}, "c": {"300 K": [-459, -265, -100, -70], "600 K": [-556, -360, -180, -117], "900 K": [-641, -444, -262, -153]}}, "conductivity_over_relaxation_time_1e18_per_ohm_m_s": {"300 K": [0.052, 0.52, 5.1, 47], "600 K": [0.051, 0.51, 5.0, 46], "900 K": [0.05, 0.49, 4.9, 44]}, "conductivity_over_relaxation_time_by_axis_1e18_per_ohm_m_s": {"a": {"300 K": [0.12, 1.2, 12, 98], "600 K": [0.11, 1.1, 11, 93], "900 K": [0.11, 1.1, 11, 86]}, "b": {"300 K": [0.018, 0.18, 1.8, 21], "600 K": [0.018, 0.18, 1.8, 22], "900 K": [0.019, 0.19, 1.9, 23]}, "c": {"300 K": [0.021, 0.21, 2.0, 21], "600 K": [0.02, 0.2, 2.0, 22], "900 K": [0.02, 0.2, 2.0, 23]}}, "fermi_level_above_the_conduction_band_bottom_eV": {"300 K": [-0.07, -0.01, 0.09, 0.38], "600 K": [-0.2, -0.08, 0.07, 0.36], "900 K": [-0.36, -0.17, 0.02, 0.33]}, "conductivity_mass_in_electron_masses": {"300 K": [0.54, 0.54, 0.55, 0.6], "600 K": [0.55, 0.55, 0.56, 0.61], "900 K": [0.57, 0.57, 0.58, 0.64]}, "seebeck_mass_in_electron_masses": {"300 K": [0.78, 0.78, 0.8, 1.6], "600 K": [0.82, 0.82, 0.84, 1.5], "900 K": [0.92, 0.93, 0.98, 1.5]}, "highest_power_factor_over_relaxation_time_1e10_W_per_m_K2_s": {"300 K": 10, "600 K": 34, "900 K": 62}, "doping_at_that_power_factor_per_cm3": {"300 K": 1e+21, "600 K": 1e+21, "900 K": 1e+21}, "seebeck_coefficient_at_that_power_factor_microvolt_per_K": {"300 K": -47, "600 K": -85, "900 K": -119}, "with_a_coefficient_of_at_least_100_microvolt_per_K": {"highest_power_factor_over_relaxation_time_1e10_W_per_m_K2_s": {"300 K": 5.5, "600 K": 22}, "doping_at_that_power_factor_per_cm3": {"300 K": 6e+19, "600 K": 4e+20}, "seebeck_coefficient_at_that_power_factor_microvolt_per_K": {"300 K": -130, "600 K": -100}}, "gap_of_these_bands_eV": 6.72}, "structure": {"cell": {"a": 4.102, "b": 8.953, "c": 7.635}, "sites": [["Be", "4a", 0, 0, 0.25], ["Be", "8j", 0.1225, 0.1681, 0], ["H", "8j", 0.2228, 0.8109, 0], ["H", "16k", 0.2252, 0.0883, 0.1518]], "relaxed_in": "r²SCAN", "starting_structure": "a measured one from the Crystallography Open Database"}, "ground_state": {"method": "r²SCAN", "program": "our DFT code", "energy_above_hull_meV_per_atom": 0, "magnetic_order": "none"}, "notes_on_the_results": {"notes": ["The bands are r²SCAN's, corrected by a fit to HSE06's own levels at 60 k-points. Near the edges the fit misses a point that is left out of it by about 3 meV, on average.", "The bands have a gap of 6.72 eV, against a gap of 6.00 eV in r²SCAN with spin–orbit coupling.", "Within 0.3 eV of their bottom, the conduction bands have minima at the zone-boundary point k = (0, 1, 0) (one valley). Here k is in the reciprocal axes of the conventional cell. Valleys with a barrier of under 15 meV between them count as one.", "The highest power factor is sought among the dopings of 10¹⁷ to 10²¹ per cm³ that give the coefficient the carriers' own sign, and leave the Fermi level within 0.5 eV of the gap. At 300, 600 and 900 K it is still rising at one of those limits. At 300 and 600 K its coefficient is under 100 μV/K in size, so the carriers' own conduction of heat would leave a poor thermoelectric.", "The remaining notes are on the crystal's structure and ground state.", "Only estimates put some other structures of this formula higher, so one may still be lower. They rest partly on a stored DFT result in ABINIT's r²SCAN, shifted by a fit to the scale of our DFT code's r²SCAN, and partly on a structure that a learned potential relaxed, and DFT didn't."]}, "run_times": {"this_property": ["Our DFT code, r²SCAN+SOC single point with band energies, 6 runs (18 atoms, 81 k-points): from 4 s (bands at 31 k-points) to 13 s (bands at 134 k-points) on 16 vCPUs, summing to 45 s.", "Gaussian-process model of a hybrid's correction to the bands, 3 runs: 1 to 2 s each on 4 vCPUs (AMD EPYC), summing to 5 s.", "Our DFT code, HSE06+SOC single point with band energies, 2 runs (18 atoms, 45 k-points, light settings): 30 s (bands at 28 k-points) and 33 s (bands at 20 k-points) on 16 vCPUs (AMD EPYC).", "BoltzTraP2, band interpolation and Boltzmann transport (18 atoms, 10 bands, 300 irreducible k-points): 6 s on 4 vCPUs (AMD EPYC).", "BoltzTraP2, band interpolation and search for valleys (18 atoms, 10 bands, 300 irreducible k-points): 4 s on 4 vCPUs (AMD EPYC).", "Together these used 30 vCPU-minutes."]}}